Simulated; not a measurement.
{"formula": "LaY2GaC", "space_group": "P4/mmm", "property": "relaxed structure and formation energy", "method": {"name": "r²SCAN", "program": "dft", "known_error": "On alloys and other crystals with few anions or none in our tests, it missed measured formation enthalpies by 0.05 eV per atom and volumes by 1.5% on average. Its competing phases and elements may have used any of our builds. Put on one zero, their energies agreed within 0.13 meV per atom in nine of ten, but about one magnetic run in fifty ended in another state."}, "notes": ["A learned potential took the relaxation's first steps, and DFT finished it. No distortion of lower symmetry was looked for, except any that an order of spins or orbitals brings, so the crystal may be unstable against one.", "The hull is built from a list of measured and predicted phases of these elements, in the same method. Most of those were relaxed by a learned potential and then loosely by DFT, which in a few left the potential's cell as it was.", "In our tests the cohesive energies of 22 transition metals missed by 0.4 eV per atom on average, and a compound carries its elements' errors in proportion.", "Our list of phases has no other structure of this formula, so none was compared."], "caution": "Some of these results are doubtful; see the notes after them.", "structure": {"cell": {"a": 4.903, "c": 5.138}, "sites": [["La", "1a", 0, 0, 0], ["Y", "2e", 0, 0.5, 0.5], ["Ga", "1c", 0.5, 0.5, 0], ["C", "1b", 0, 0, 0.5]], "relaxed_in": "r²SCAN", "before_relaxation": {"source": "a calculated one from the Alexandria database", "space_group": "P4/mmm", "cell": {"a": 4.915, "c": 5.125}, "sites": [["La", "1a", 0, 0, 0], ["Y", "2e", 0, 0.5, 0.5], ["Ga", "1c", 0.5, 0.5, 0], ["C", "1b", 0, 0, 0.5]]}}, "values": {"formation_energy_eV_per_atom": -0.476, "energy_above_hull_meV_per_atom": 73, "cohesive_energy_eV_per_atom": 5.0, "band_gap_eV": 0.0, "states_at_fermi_level_per_eV_per_atom": 0.27, "unenhanced_sommerfeld_coefficient_mJ_per_K2_per_mol_of_atoms": 0.63, "density_g_per_cm3": 5.36, "volume_Å3_per_atom": 24.7, "magnetic_order": "none", "dimensions_of_bonding": 3, "is_polar": false, "nearest_neighbours_Å": {"Y–C": 2.45, "La–C": 2.57, "La–Ga": 3.47}, "neighbours": {"La": "2 C at 2.57 Å (180° apart), 4 Ga at 3.47 Å and 8 Y at 3.55 Å", "Y": "2 C at 2.45 Å (180° apart), 4 Y at 3.47 Å, 4 La at 3.55 Å and 4 Ga at 3.55 Å", "Ga": "4 La at 3.47 Å and 8 Y at 3.55 Å [cuboctahedron]", "C": "4 Y at 2.45 Å and 2 La at 2.57 Å [CY₄La₂ octahedron]"}, "lowest_mixture_of_other_formulas": [{"formula": "Y3GaC", "space_group": "Imma", "share_of_atoms": 0.615, "formation_energy_eV_per_atom": -0.612, "structure_is_by_analogy": true}, {"formula": "La5Ga3", "space_group": "P4/ncc", "share_of_atoms": 0.205, "formation_energy_eV_per_atom": -0.557, "structure_is_from": "the Materials Project"}, {"formula": "La2C", "space_group": "R-3m", "share_of_atoms": 0.108, "formation_energy_eV_per_atom": -0.223, "structure_is_by_analogy": true}, {"formula": "Y3C4", "space_group": "P4/mnc", "share_of_atoms": 0.072, "formation_energy_eV_per_atom": -0.475, "structure_is_from": "the Materials Project"}], "energy_above_that_mixture_meV_per_atom": 73}, "notes_on_the_results": {"notes": ["The states at the Fermi level are averaged over about 0.1 eV. Its bands overlap so little that this average may be what gives it most of them, so they and the Sommerfeld coefficient are only rough.", "The formation energy is relative to double hcp La, hcp Y (ferromagnetic in r²SCAN, unlike the real metal; the moments lower that metal by about 40 meV per Y atom), α-Ga and graphite.", "No lower state came from starting with parallel spins.", "It has no gap, as the valence and conduction bands overlap, by at least 0.20 eV."]}, "run_times": {"relaxation_and_ground_state": ["The learned potential PET-MAD, first guess at the structure, which DFT may not use (5 atoms): 11 s on 4 vCPUs (Intel Xeon).", "r²SCAN single point, 5 runs (5 atoms): from 7 s (250 k-points, light settings) to 11 s (686 k-points) on 4 vCPUs (AMD EPYC), summing to 47 s.", "r²SCAN relaxation (5 atoms, 320 k-points, 4 steps): 12 s on 4 vCPUs (AMD EPYC).", "r²SCAN single point with band energies, 3 runs (5 atoms, 360 k-points): from 8 s (bands at 17 k-points) to 12 s (bands at 7 k-points) on 4 vCPUs (AMD EPYC), summing to 31 s.", "r²SCAN single point with band energies (5 atoms, 360 k-points, bands at 560 k-points): 10 s on 16 vCPUs (AMD EPYC).", "Together these used 9.4 vCPU-minutes."]}}